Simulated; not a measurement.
{"formula": "Eu2AlSbO7", "space_group": "Imma", "property": "effective masses", "method": {"name": "r²SCAN without spin–orbit coupling or phonons, as the bare bands' conductivity masses, averaged over each edge's carriers at 300 K", "program": "The DFT code and BoltzTraP2 26.3.1", "known_error": "Our tests don't cover masses that fail their checks, or that are from a gap under 0.1 eV."}, "notes": ["Carrier masses, by BoltzTraP2 on the DFT code's bands in r²SCAN without spin–orbit coupling, whose gap is 0.09 eV. They are averaged over the carriers in all of a band edge's valleys at 300 K, with one relaxation time. Below, k is in the reciprocal axes of the conventional cell. The figures in these notes are only a guide, and aren't given as values.", "The remaining notes are on the crystal's structure and ground state.", "r²SCAN puts Eu's filled 4f levels too high, which narrows the gap of a compound of divalent Eu or closes it, and its volume can be 5% too small. It also binds trivalent Eu too weakly, by about 0.6 eV for each Eu atom beyond its usual error, in our test against measurement.", "The ground state's two gaps alone don't show whether spin–orbit coupling has inverted the bands.", "Beside the open 4f shell of trivalent Ce, Eu or Yb, the gap in r²SCAN usually opens at the 4f levels, and was 4 to 8 times too narrow in our tests on five oxides.", "r²SCAN can choose the wrong magnetic order, or give one to a crystal that really has none."], "caution": "Some of these results are doubtful; see the notes after them.", "structure": {"cell": {"a": 7.198, "b": 7.271, "c": 10.166}, "sites": [["Eu", "4a", 0, 0, 0], ["Eu", "4c", 0.25, 0.25, 0.25], ["Al", "4d", 0.25, 0.25, 0.75], ["Sb", "4b", 0, 0, 0.5], ["O", "4e", 0, 0.25, 0.127], ["O", "4e", 0, 0.25, 0.4182], ["O", "4e", 0, 0.25, 0.8243], ["O", "16j", 0.2019, 0.0499, 0.6263]], "relaxed_in": "r²SCAN", "starting_structure": "a guess, made by putting other elements into another crystal's structure, and relaxing or resizing it with learned potentials"}, "values": {"electron_mass_mₑ": null, "hole_mass_mₑ": null}, "ground_state": {"method": "r²SCAN", "program": "dft", "energy_above_hull_meV_per_atom": 0, "magnetic_order": "ferromagnetic"}, "notes_on_the_results": {"notes": ["Electrons, whose edge lies at the zone-boundary point k = (0.5, 0, 0.5): 7.12 mₑ along b, 12.4 along c and 19.7 along a, with a harmonic mean of 11.0. Their density-of-states mass, that of one band with both spins which would hold as many carriers as all their valleys do, is 7.30 mₑ. At the edge's own wavevector, the next band of its spin lies 0.17 eV higher. Among the states within 0.1 eV of the edge, that vertical distance falls to about 0.01 eV. The other spin's edge lies about 3.12 eV higher.", "Holes, whose edge lies at a point near k = (0.26, 0, 0): 1.50 mₑ along b, 13.4 along c and 13.9 along a, with a harmonic mean of 3.68. Their density-of-states mass, that of one band with both spins which would hold as many carriers as all their valleys do, is 4.21 mₑ. At the edge's own wavevector, the next band of its spin lies 0.31 eV lower. Among the states within 0.1 eV of the edge, that vertical distance falls to about 0.21 eV. The other spin's edge lies about 0.54 eV lower.", "With a gap under 0.1 eV the masses are unsure, since a slight error in the levels could close it, or change a light mass greatly.", "The remaining notes are on the crystal's structure and ground state.", "Its Eu has a moment of about 6 μB, which marks it as trivalent, or nearly so. The real trivalent ion has no moment in its ground state, since its orbital moment, which is left out here, cancels its spin. r²SCAN also puts its one empty majority-spin 4f level at or just above the Fermi level, which closes any real gap or makes it far too narrow."]}, "run_times": {"this_property": ["r²SCAN single point with band energies, 6 runs (22 atoms, 384 k-points, spin-polarised): from 33 s (bands at 38 k-points) to 2.8 min (bands at 320 k-points) on 16 vCPUs, summing to 7.8 min.", "BoltzTraP2, band interpolation and Boltzmann transport (22 atoms, 8 bands, 438 irreducible k-points): 4 s on 4 vCPUs (AMD EPYC).", "Together these used 2.1 vCPU-hours."]}}